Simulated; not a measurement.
{"formula": "NaYW2O8", "space_group": "I-4", "property": "Bader charges", "method": {"name": "r²SCAN, with Bader's analysis of the density", "program": "our DFT code", "known_error": "In our tests on over 100 crystals, our DFT code's and VASP's mean charges of an element differed by 0.01 e in the median, and by about 0.3 e at most, in perchlorates, where our DFT code's match a calculation with all the electrons."}, "notes": ["A Bader charge is not an oxidation state: in a salt it's usually smaller, and in an alloy it also counts how the atoms share the space.", "Our own script averages the atoms' charges, and gives any maximum of the density on a bond between two like atoms of a non-metal or metalloid to those atoms.", "The values leave out spin–orbit coupling.", "The remaining notes are on the crystal's structure and ground state.", "In a wide-gap oxide of Ti, V, Nb, Ta, Mo or W, the gap in r²SCAN is typically 0 to 15% below the measured edge of absorption, by our tests."], "structure": {"cell": {"a": 5.199, "c": 11.202}, "sites": [["Na", "2a", 0, 0, 0], ["Y", "2c", 0, 0.5, 0.25], ["W", "2b", 0, 0, 0.5], ["W", "2d", 0, 0.5, 0.75], ["O", "8g", 0.1493, 0.2423, 0.4101], ["O", "8g", 0.1647, 0.7427, 0.8335]], "relaxed_in": "r²SCAN", "starting_structure": "a calculated one from the Open Quantum Materials Database"}, "values": {"mean_charges_e": {"Na": 0.9, "Y": 2.35, "W": 3.01, "O": -1.16}, "mean_basin_volumes_Å3": {"Na": 7.9, "Y": 12.2, "W": 9.9, "O": 13.9}}, "ground_state": {"method": "r²SCAN", "program": "our DFT code", "energy_above_hull_meV_per_atom": 0, "magnetic_order": "none"}, "run_times": {"this_property": ["Our DFT code, r²SCAN single point with Bader charges (12 atoms, 245 k-points): 26 s on 4 vCPUs (Intel Xeon)."]}}